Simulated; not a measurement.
{"formula": "AlSb", "space_group": "F-43m", "property": "a dopant's or impurity's charge states, levels and formation energy", "of": {"defect": "Hf on Al's site"}, "series": ["Guests on Al's site in AlSb (F-43m)", "Hf on Al's site in different crystals"], "results": {"r²SCAN+rVV10": {"method": {"name": "r²SCAN+rVV10 supercell at one k-point, searched from several starting structures in PBEsol, corrected for its size, and set against HSE06's band edges, with the energies of the states that are stable or nearly so from a larger supercell of 128 atoms at four k-points", "program": "VASP 6.6.1 for the supercells and the alignment of the band edges, and our DFT code for the host's permittivities, gap in HSE06 and competing phases, with our own scripts for the search, the relaxations and the size correction", "known_error": "As it's run here, against 33 measured levels of 4d and 5d metals on a site (21 in Si or Ge), this method was 0.18 eV off on average, or 14% of the gap (35% at worst), and mostly too high, where guessing mid-gap is 26% off. Any that it didn't find in the gap (5) count as at its edge. That passed our mark. As it's run here, 16 levels of single donors were 0.12 eV from measured ones on average, or 39% of their mean depth. It gave no value for 4 more, which may be the harder ones. The tests of the method as it's run here weren't blind: the calculation, and our rules for which values count, were refined after results on those cases had been seen, though nothing was fitted to them. With earlier builds and no larger supercell, a blind test missed our pass mark on 20 donors, whose depths were 0.15 eV from measured ones on average (75% of the mean depth). Formation energies were checked only for 8 interstitial 3d metals in Si, and were 0.43 eV (16%) from measured ones on average, and mostly too low.", "formation_energies": "They are VASP's, all lowered by 0.01 eV, which is our DFT code's difference from it on single points at a charge of +1, each with its own elements. That is because VASP's PAW files here are lighter."}, "values": {"host_band_gap_in_HSE06_eV": 1.76, "stable_charges": [1, 0, -1], "transition_levels": [{"charges": "+1/0", "rests_on": "the carrier's orbital in the distorted cell without it, which avoids self-interaction", "above_valence_band_eV": 1.11, "below_conduction_band_eV": 0.65, "kind": "electron localised at the defect"}, {"charges": "0/-1", "above_valence_band_eV": null, "below_conduction_band_eV": null}], "formation_energy_with_fermi_level_at_valence_band_top_eV": {"+1": 0.57, "0": 1.68, "-1": 3.25, "-2": 5.14, "-3": 7.5}, "formation_energy_with_fermi_level_in_mid_gap_eV": 1.45, "growth_for_these_energies": {"chemical_potentials_from_elements_at_0_K_eV": {"Hf": 0.0, "Al": 0.0}}, "unpaired_electrons": {"+1": 0, "0": 1, "-1": 2}, "capture_of_a_carrier": {"charge_before": 0, "captures": "hole", "zero_phonon_line_eV": 1.11, "relaxation_energy_eV": 0.07, "mean_phonon_energy_meV": null, "huang_rhys_factor": null, "classical_barrier_to_nonradiative_capture_eV": null, "emission_peak_if_radiative_eV": 1.04, "emission_width_at_300_K_eV": 0.14}}, "bader_charges": {"method": "Bader's partition of r²SCAN+rVV10's density in our DFT code, on VASP's structures and spins, in units of e. They are usually much smaller than formal charges.", "by_the_cell's_charge": {"+1": {"guest": 1.62, "atom_that_it_replaces": 1.84, "nearest_neighbours": [{"element": "Sb", "count": 4, "mean_charge": -1.66, "in_the_perfect_crystal": -1.84}]}, "−1": {"guest": 1.21, "atom_that_it_replaces": 1.84, "nearest_neighbours": [{"element": "Al", "count": 3, "mean_charge": 1.58, "in_the_perfect_crystal": 1.84}, {"element": "Sb", "count": 6, "mean_charge": -1.7, "in_the_perfect_crystal": -1.84}]}}}, "second_code": {"method": "Our DFT code repeated the stable states in r²SCAN+rVV10 as single points on VASP's structures and spins, with its own PAW files and its own energies of the elements. It then searched each for a lower electronic state, with the spin free and the atoms held. The structures, the band edges, any change in a larger supercell and any hydrogen-like estimate are taken from the first calculation, so those aren't checked. For a localised carrier only the closed shell at its structure was repeated, since its energy is taken from that.", "levels_above_valence_band": {"(+1/0)": {"VASP_eV": 1.11, "dft_eV": 1.1, "difference_as_percent_of_the_gap": -0.3}}, "formation_energy_from_the_elements_in_mid_gap": {"VASP_eV": 1.46, "dft_eV": 1.45, "difference_as_percent": -0.5}, "search_by_charge": {"+1": "It found no state more than 0.05 eV lower.", "−1": "It found no state more than 0.05 eV lower."}}}, "HSE06": {"method": {"name": "HSE06 supercell at one k-point, with the atoms relaxed from where r²SCAN+rVV10 left them after a search in PBEsol, and corrected for its size, with r²SCAN+rVV10's changes of energy in a larger supercell of 128 atoms at four k-points", "program": "Our DFT code, after the semilocal runs in VASP 6.6.1, with our own scripts for the search, the relaxations and the size correction", "known_error": "As it's run here, against 33 measured levels of 4d and 5d metals on a site (21 in Si or Ge), this method was 0.12 eV off on average, or 10% of the gap (32% at worst), and mostly too high, where guessing mid-gap is 26% off. Any that it didn't find in the gap (6) count as at its edge. That passed our mark. As it's run here, 19 levels of single donors were 0.10 eV from measured ones on average, or 32% of their mean depth. It gave no value for 1 more, which may be the harder ones. The tests of the method as it's run here weren't blind: the calculation, and our rules for which values count, were refined after results on those cases had been seen, though nothing was fitted to them. With an earlier build of VASP, no larger supercell and the atoms held, a blind test missed our pass mark on 20 donors, whose depths were 0.13 eV from measured ones on average (59% of the mean depth)."}, "values": {"host_band_gap_eV": 1.76, "stable_charges": [1, 0, -1], "transition_levels": [{"charges": "+1/0", "above_valence_band_eV": 1.06, "below_conduction_band_eV": 0.69}, {"charges": "0/-1", "above_valence_band_eV": 1.6, "below_conduction_band_eV": 0.16}], "capture_of_a_carrier": {"charge_before": 0, "captures": "hole", "zero_phonon_line_eV": 1.06, "relaxation_energy_eV": 0.09, "mean_phonon_energy_meV": null, "huang_rhys_factor": null, "classical_barrier_to_nonradiative_capture_eV": null, "emission_peak_if_radiative_eV": 0.97, "emission_width_at_300_K_eV": 0.16}}}, "DD-RSH-CAM": {"method": {"name": "DD-RSH-CAM supercell at one k-point, with the atoms relaxed from where r²SCAN+rVV10 left them after a search in PBEsol, and corrected for its size, with r²SCAN+rVV10's changes of energy in a larger supercell of 128 atoms at four k-points", "program": "Our DFT code, after the semilocal runs in VASP 6.6.1, with our own scripts for the search, the relaxations and the size correction", "known_error": "As it's run here, against 31 measured levels of 4d and 5d metals on a site (21 in Si or Ge), this method was 0.17 eV off on average, or 13% of the gap (32% at worst), and mostly too high, where guessing mid-gap is 25% off. Any that it didn't find in the gap (6) count as at its edge. That passed our mark. It gave no value for 2 more. As it's run here, 20 levels of single donors were 0.15 eV from measured ones on average, or 50% of their mean depth, and mostly too deep. The tests of the method as it's run here weren't blind: the calculation, and our rules for which values count, were refined after results on those cases had been seen, though nothing was fitted to them. With an earlier build of VASP, no larger supercell and the atoms held, a blind test missed our pass mark on 17 donors, whose depths were 0.19 eV from measured ones on average (79% of the mean depth)."}, "values": {"host_band_gap_eV": 1.79, "stable_charges": [1, 0, -1], "transition_levels": [{"charges": "+1/0", "above_valence_band_eV": 1.09, "below_conduction_band_eV": 0.71}, {"charges": "0/-1", "above_valence_band_eV": 1.48, "below_conduction_band_eV": 0.31}], "capture_of_a_carrier": {"charge_before": 0, "captures": "hole", "zero_phonon_line_eV": 1.09, "relaxation_energy_eV": 0.09, "mean_phonon_energy_meV": null, "huang_rhys_factor": null, "classical_barrier_to_nonradiative_capture_eV": null, "emission_peak_if_radiative_eV": 1.0, "emission_width_at_300_K_eV": 0.16}}}}, "formation_energy_from_the_elements_in_mid_gap": {"about": "The guest comes from its element at 0 K, and any atom that it replaces returns to its own, so no compound limits their chemical potentials. The Fermi level is in the middle of HSE06's gap, and each method has its own lowest charge there. The elements have r²SCAN's structures and magnetic orders in each method, but for weak moments and moves worth under 0.05 eV, and any change that r²SCAN found in a larger supercell is added in each. Unless it's noted otherwise, the r²SCAN and rev-vdW-DF2 values are VASP's, shifted by our DFT code's difference from it on single points in r²SCAN. The HSE06 value comes from the same code and supercells as its levels, with no dispersion forces. The rev-vdW-DF2 value comes from single points in VASP on r²SCAN's structures and spins, at each charge within 0.5 eV of the lowest in r²SCAN. HSE06's and rev-vdW-DF2's formation energies haven't been checked against measurements. HSE06's value rests on elemental Hf, and a hybrid is poorly suited to a metal with partly filled d bands.", "r²SCAN+rVV10": {"program": "VASP, shifted towards our DFT code", "charge": 1, "energy_eV": 1.45}, "HSE06": {"program": "our DFT code", "charge": 1, "energy_eV": 1.62, "by_charge_with_fermi_level_at_valence_band_top_eV": {"+1": 0.74, "0": 1.81, "−1": 3.41}}, "rev-vdW-DF2": {"program": "VASP, shifted towards our DFT code", "charge": 1, "energy_eV": 1.66}, "agreement": {"on_the_sign": "they agree", "spread_eV": 0.21, "spread_as_percent_of_the_mean_size": 13}}, "explaining_quantities": {"about": "These are for the first supercell, and the charges that came out stable, except those whose energy is only an estimate. Each functional relaxes from the last one's structure, and stops once it's predicted to gain under 8 meV more (16 in r²SCAN, after its first step), so distances may be a few hundredths of an Å off its own minimum, or still the last one's. One k-point can split bonds that should be equal, by as much as 6% for a soft centre in a narrow gap, and so a splitting of that size doesn't show a real distortion. A guest's move off its site may be false too. Orbitals are Kohn–Sham ones at the supercell's one k-point, which misses the band edges, and count from that functional's own valence-band top with no correction for the cell's charge, so they aren't transition levels. The nearest atoms needn't all be bonded.", "host_band_edges_on_r²SCAN+rVV10's_structure_with_the_mean_potentials_aligned": {"r²SCAN+rVV10": {"valence_band_top_eV": 0.0, "conduction_band_bottom_eV": 1.42}, "HSE06": {"valence_band_top_eV": -0.26, "conduction_band_bottom_eV": 1.49}}, "host_static_permittivity_in_r²SCAN_principal_values": [11.5, 11.5, 11.5], "r²SCAN+rVV10": {"moments_and_shares": "within VASP's atomic spheres", "nearest_atoms_of_the_replaced_atom_Å": {"Sb": [2.67, 2.67, 2.67, 2.67]}, "by_charge": {"+1": {"no_atom_moved_in_this_functional": true, "nearest_atoms_Å": {"Sb": [2.76, 2.77, 2.77, 2.77]}, "largest_move_of_a_host_atom_Å": 0.17, "the_cell's_moment_μB": 0, "highest_filled_orbital": {"eV": -0.22, "percent_on_the_guest": 4}, "lowest_empty_orbital": {"eV": 1.11, "percent_on_the_guest": 76}}, "0": {"nearest_atoms_Å": {"Sb": [2.76, 2.76, 2.77, 2.78]}, "guest_off_its_site_Å": 0.09, "largest_move_of_a_host_atom_Å": 0.15, "percent_of_the_trapped_carrier_on_the_guest": 77}, "-1": {"nearest_atoms_Å": {"Al": [2.85, 2.88, 2.89], "Sb": [2.91, 2.91, 2.93, 3.19, 3.19, 3.2]}, "guest_off_its_site_Å": 2.44, "largest_move_of_a_host_atom_Å": 0.44, "the_cell's_moment_μB": 2, "moment_on_the_guest_μB": 0.81, "highest_filled_orbital": {"eV": 0.82, "percent_on_the_guest": 58}, "lowest_empty_orbital": {"eV": 1.49, "percent_on_the_guest": 49}}}}, "HSE06": {"moments_and_shares": "Hirshfeld's and Voronoi's, in our DFT code", "nearest_atoms_of_the_replaced_atom_Å": {"Sb": [2.67, 2.67, 2.67, 2.67]}, "by_charge": {"+1": {"nearest_atoms_Å": {"Sb": [2.8, 2.8, 2.81, 2.82]}, "largest_move_of_a_host_atom_Å": 0.2, "the_cell's_moment_μB": 0, "highest_filled_orbital": {"eV": -0.27, "percent_on_the_guest": 2}, "lowest_empty_orbital": {"eV": 1.53, "percent_on_the_guest": 52}}, "0": {"no_atom_moved_in_this_functional": true, "nearest_atoms_Å": {"Sb": [2.78, 2.78, 2.79, 2.8]}, "guest_off_its_site_Å": 0.01, "largest_move_of_a_host_atom_Å": 0.12, "the_cell's_moment_μB": 1, "moment_on_the_guest_μB": 0.64, "highest_filled_orbital": {"eV": 0.9, "percent_on_the_guest": 54}, "lowest_empty_orbital": {"eV": 1.81, "percent_on_the_guest": 42}}, "-1": {"nearest_atoms_Å": {"Al": [2.86, 2.9, 2.9], "Sb": [2.89, 2.9, 2.9, 3.19, 3.19, 3.2]}, "guest_off_its_site_Å": 2.42, "largest_move_of_a_host_atom_Å": 0.45, "the_cell's_moment_μB": 2, "moment_on_the_guest_μB": 0.95, "highest_filled_orbital": {"eV": 0.88, "percent_on_the_guest": 35}, "lowest_empty_orbital": {"eV": 1.84, "percent_on_the_guest": 20}}}}, "DD-RSH-CAM": {"moments_and_shares": "Hirshfeld's and Voronoi's, in our DFT code", "nearest_atoms_of_the_replaced_atom_Å": {"Sb": [2.67, 2.67, 2.67, 2.67]}, "by_charge": {"+1": {"nearest_atoms_Å": {"Sb": [2.79, 2.79, 2.8, 2.8]}, "largest_move_of_a_host_atom_Å": 0.19, "the_cell's_moment_μB": 0, "highest_filled_orbital": {"eV": -0.26, "percent_on_the_guest": 2}, "lowest_empty_orbital": {"eV": 1.57, "percent_on_the_guest": 50}}, "0": {"nearest_atoms_Å": {"Sb": [2.79, 2.79, 2.8, 2.81]}, "guest_off_its_site_Å": 0.02, "largest_move_of_a_host_atom_Å": 0.14, "the_cell's_moment_μB": 1, "moment_on_the_guest_μB": 0.65, "highest_filled_orbital": {"eV": 0.86, "percent_on_the_guest": 55}, "lowest_empty_orbital": {"eV": 1.84, "percent_on_the_guest": 42}}, "-1": {"nearest_atoms_Å": {"Al": [2.86, 2.9, 2.9], "Sb": [2.89, 2.9, 2.91, 3.19, 3.19, 3.19]}, "guest_off_its_site_Å": 2.43, "largest_move_of_a_host_atom_Å": 0.47, "the_cell's_moment_μB": 2, "moment_on_the_guest_μB": 0.93, "highest_filled_orbital": {"eV": 0.84, "percent_on_the_guest": 34}, "lowest_empty_orbital": {"eV": 1.87, "percent_on_the_guest": 20}}}}}, "structure": {"host": {"relaxed_in": "r²SCAN+rVV10", "relaxed_by": "our DFT code", "cell": {"a": 6.158}, "sites": [["Al", "4a", 0, 0, 0], ["Sb", "4c", 0.25, 0.25, 0.25]], "starting_structure": "a measured one from the Crystallography Open Database"}, "defect_in_r²SCAN+rVV10": {"supercell_vectors_Å": [[9.237, 0.0, -9.237], [0.0, 9.237, -9.237], [9.237, 9.237, 0.0]], "the_16_nearest_atoms_from_the_guest_by_charge_Å": {"+1": [["Sb", -1.63, -1.49, 1.67], ["Sb", 1.67, -1.49, -1.62], ["Sb", -1.54, 1.72, -1.53], ["Sb", 1.56, 1.69, 1.55], ["Al", -3.1, -2.98, -0.01], ["Al", 0.0, -2.99, -3.11], ["Al", 0.05, -2.98, 3.14], ["Al", 3.14, -2.98, 0.05], ["Al", -3.08, 0.13, -3.08], ["Al", 3.11, 0.13, 3.11], ["Al", 3.14, 0.19, -3.1], ["Al", -3.1, 0.19, 3.14], ["Al", 0.05, 3.23, -3.08], ["Al", -3.08, 3.23, 0.05], ["Al", -0.01, 3.22, 3.1], ["Al", 3.11, 3.23, -0.01]], "0": [["Sb", -1.63, -1.55, 1.61], ["Sb", 1.65, -1.53, -1.6], ["Sb", -1.55, 1.68, -1.58], ["Sb", 1.57, 1.67, 1.58], ["Al", 0.01, -3.02, -3.09], ["Al", 0.03, -3.02, 3.1], ["Al", -3.11, -3.04, 0.0], ["Al", 3.13, -3.03, 0.01], ["Al", -3.08, 0.09, -3.09], ["Al", -3.09, 0.1, 3.1], ["Al", 3.11, 0.09, 3.09], ["Al", 3.12, 0.1, -3.1], ["Al", -3.06, 3.17, 0.01], ["Al", 3.09, 3.16, -0.01], ["Al", 0.03, 3.19, -3.09], ["Al", 0.0, 3.18, 3.1]], "-1": [["Al", -1.65, 1.63, -1.66], ["Al", -1.74, -1.71, 1.53], ["Al", 1.55, -1.71, -1.74], ["Sb", -0.1, -0.07, 2.91], ["Sb", 2.91, -0.07, -0.11], ["Sb", 0.06, 2.92, 0.05], ["Sb", -0.1, -3.18, -0.12], ["Sb", -3.19, -0.07, -0.12], ["Sb", -0.11, -0.07, -3.2], ["Sb", 2.67, 2.75, 2.65], ["Al", 1.38, -1.67, 4.46], ["Al", 4.47, -1.66, 1.35], ["Al", -1.64, 4.48, 1.39], ["Al", 1.4, 4.48, -1.65], ["Al", -1.67, 1.4, 4.47], ["Al", 4.48, 1.4, -1.68]]}}}, "notes": {"on all the methods": ["Charges from +1 to −3 were calculated, in a supercell of 54 atoms whose images lie 13.1 Å apart. There, at one mean-value k-point, away from Γ, VASP relaxed 67 defect structures with PBEsol, and then, with r²SCAN+rVV10, the best at each charge that the defect held. A relaxation stops, often at its first step in the second functional, once it is predicted to gain under 4 meV more in the first or 8 meV in the second (16 after its first step), and that gain is counted. One that runs out of steps may have up to 50 meV left. The size correction (after Kumagai and Oba) uses a static permittivity of 11.5. Of the structures in PBEsol, 32 began from random distortions, at charges of +1, 0, −1 and −2. Where PBEsol left other forms near the best there, the lowest few were relaxed in r²SCAN+rVV10 too. Last, seven in PBEsol began from the best structure of a nearby charge. That stage, with its finds carried to nearby charges, lowered the first supercell's own state by 0.23 eV at −1 and 0.15 eV at −2.", "At a charge of −1 it has moved so far that it is really an interstitial beside a vacancy.", "Only the nearest neighbours are listed, so longer bonds may be left out.", "Every value leaves out spin–orbit coupling, which in r²SCAN+rVV10 narrows the host's gap by 0.21 eV (14%). It is strong in the 5d shell of Hf, so any level or spin that involves that shell is less sure.", "The host was relaxed with its symmetry kept. On a coarser k-mesh that both codes took, VASP's gap with the supercell's PAW files differs from our DFT code's in HSE06 by +0.052 eV (+3.0%), and in DD-RSH-CAM by +0.204 eV (+11.4%). The conduction-band bottom is set by our DFT code's gap, so depths below it from VASP's cells would change by as much against VASP's own.", "DD-RSH-CAM's share of exact exchange comes from the electronic permittivity in r²SCAN, and wasn't made self-consistent. Fitted to the screening in the random-phase approximation on r²SCAN's bands, its inverse range is 1.14 Å⁻¹.", "The search can still miss a lower structure. In 91 settled defects of a random sample, twelve further random starting structures at each charge that they held lowered the least energy at some Fermi level by over 0.1 eV in 11, in r²SCAN's first supercell. The median of those falls was 0.4 eV (17% of the gap), and the largest 1.9 eV. Counting unstable charges too, 27 of 424 states fell by over 0.1 eV. This record's values include no such further random structures.", "At a charge of −1 and −2, the stage with random starts replaced the search's earlier state, for a gain of under 0.5 eV. That earlier state didn't go on to any larger supercell or hybrid, where it could be the lower. ", "To scale any error here, 0.1 eV is 5.7% of this crystal's gap in HSE06. The tests and other runs of ours that the methods' notes cite mostly used earlier builds of the programs."], "on r²SCAN+rVV10": ["Aligned by the mean electrostatic potential, HSE06's valence-band top lies 0.26 eV below r²SCAN+rVV10's, and its conduction-band bottom 0.07 eV above r²SCAN+rVV10's, whose gap is 1.42 eV with the supercell's settings. Unless it is said below, a deep level stays put while those edges move, so its depth changes by that edge's shift.", "With r²SCAN+rVV10, VASP also relaxed the states that are stable or nearly so in a larger supercell, of 128 atoms whose images lie 17.4 Å apart, and corrected them likewise. That changed their energies by +0.01 eV at +1, 0.00 eV at 0, +0.02 eV at 0 with the electron trapped, +0.07 eV at −1 and 0.00 eV at −2. In that cell they and the perfect crystal were last relaxed with four k-points in place of one, which by itself changed their energies by up to 0.04 eV, except that a state with a trapped or a widely spread carrier kept one, and takes that change from a state without it. The results include those changes, while the structures and the relaxation that follows a capture are the first cell's. Any other charge takes the change of the nearest one that was repeated without a trapped carrier. Counting from the valence-band top, the first cell alone gave (+1/0) at 1.10 eV; (0/−1) unsettled at 1.51 eV.", "At the level (+1/0) the electron is localised on a single Hf (one with 4 Sb neighbours). Its energy is taken from the orbital that it fills, in the distorted cell with that orbital empty, since r²SCAN would spread it out, and moves with the conduction-band bottom from r²SCAN to HSE06. The level (0/−1) isn't settled, since if the localised electron comes out too deep, it comes out too near the conduction band. The crossing (+1/−1) doesn't depend on that, and lies 1.34 eV above the valence-band top.", "At a charge of +1, it has 4 Sb at 2.77 Å, where Al had 4 Sb at 2.67 Å. At a charge of −1, with two unpaired electrons and 79% of the atoms' spin on one Hf, it has 3 Al at 2.85 to 2.89 Å and 6 Sb at 2.91 to 3.20 Å, where Al had 4 Sb at 2.67 Å (of which 1 Sb is now 4.66 Å away), and lies 2.4 Å off the site. At a charge of 0 the defect has the localised electron. 77% of its orbital is on one Hf. The Hf's 4 bonds to Sb, of 2.77 Å, lengthen by 0.00 Å.", "At a charge of −3 it or the atoms near it can rearrange, but the best such structure that was found misses being stable by 0.73 eV where it comes nearest: it has 2 Al at 2.77 Å and 4 Sb at 2.78 to 2.90 Å, where Al had 4 Sb at 2.67 Å, and lies 0.7 Å off the site, and 2 Al atoms have moved 1.4 to 1.5 Å towards the defect's site.", "At a charge of 0 the defect can capture a hole from the valence-band top, which frees 1.11 eV. The atoms then move, by 1.4 amu^½ Å in mass-weighted distance, and give 0.07 eV to phonons, so the emission peaks at 1.04 eV. Of that relaxation, 0.02 eV is the correction for the cell's size, mostly for the ions' polarisation beyond it. The motion and its forces are only those within the cell. They relax too little within the cell for the phonons' energy to be told from noise, but by a classical estimate the band is 0.14 eV wide at half its height at 300 K. As it came, that energy is 34 meV, for a Huang–Rhys factor of 2.0, which is only for information. The two states' parabolas cross 4.1 eV up, which is the classical barrier to capture without light. Any error in HSE06's gap passes into these energies. This isn't the light of a transition within Hf's own d or f shells, which wasn't calculated. With so little relaxation the barrier can't be told from noise either. In our tests of an earlier version of this method in GaN, emission peaks were 0.15 to 0.9 eV too low, or 4 to 26% of its gap. This capture's relaxation rests on one k-point in the first supercell, and has no usable check on more. ", "Where Hf has a partly filled d or f shell, its levels are less sure, since r²SCAN misplaces such a shell.", "These numbers aren't settled, and are only for information. Counted from the valence-band top, the runs put the level (0/−1) at 1.57 eV.", "The charge 0 is stable by only 0.23 eV, which is within this method's error, so it may not be stable at all.", "The formation energies count from the elements at 0 K, and not from a real growth, since a compound that limits that is held out so that predictions can be checked on it. So they don't tell how readily the defect forms, and may be below zero."], "on HSE06": ["Our DFT code then relaxed the perfect cell and eight of the defect's structures in HSE06, on the same lattice but without dispersion forces. The perfect cell's atoms hardly moved. The valence-band top is the perfect cell's highest level, moved by HSE06's step from its k-point to the true top, and the gap of 1.8 eV is HSE06's by our DFT code.", "At each structure's end our DFT code searched for a lower electronic state, with the net spin free. The atoms were held in that search, so it can miss a state that is lower only once they have moved. For the states that count it found none more than 0.03 eV lower.", "With r²SCAN+rVV10, VASP also relaxed the states that are stable or nearly so in a larger supercell, of 128 atoms whose images lie 17.4 Å apart, and corrected them likewise. That changed their energies by +0.01 eV at +1, +0.02 eV at 0, +0.07 eV at −1 and 0.00 eV at −2. In that cell they and the perfect crystal were last relaxed with four k-points in place of one, which by itself changed their energies by up to 0.04 eV, except that a state with a trapped or a widely spread carrier kept one, and takes that change from a state without it. HSE06 wasn't run in that cell, and its energies at those charges are given the same changes. Any other charge takes the change of the nearest one that was repeated without a trapped carrier. Where its own electron is spread and not trapped, that state takes the change of the one without it.", "As the Fermi level rises through the gap, the defect's charge goes from +1 to 0, then −1. (+1/0) lies 1.06 eV above the valence-band top and 0.69 eV below the conduction-band bottom. (0/−1) lies 1.60 eV above the valence-band top and 0.16 eV below the conduction-band bottom.", "Counting from the valence-band top, the study from r²SCAN+rVV10's energies, in the same gap, has (+1/0) at 1.11 eV; (0/−1) unsettled at 1.57 eV. That study's energy at a charge of 0 isn't plain r²SCAN's, whose self-interaction tends to spread a carrier. The trapped electron's energy is taken from its orbital, as calculated in the same structure without that carrier.", "At a charge of +1, it has 4 Sb at 2.81 Å, where Al had 4 Sb at 2.67 Å. At a charge of 0, with one unpaired electron and 64% of the atoms' spin on one Hf, it has 4 Sb at 2.79 Å, where Al had 4 Sb at 2.67 Å. At a charge of −1, with two unpaired electrons and 47% of the atoms' spin on one Hf, it has 3 Al at 2.86 to 2.90 Å and 6 Sb at 2.89 to 3.20 Å, where Al had 4 Sb at 2.67 Å (of which 1 Sb is now 4.64 Å away), and lies 2.4 Å off the site.", "At a charge of −3 it can rearrange, but the best such structure that was found misses being stable by 0.52 eV where it comes nearest: it has 2 Al at 2.78 Å and 4 Sb at 2.77 to 2.92 Å, where Al had 4 Sb at 2.67 Å, and lies 0.7 Å off the site, and 2 Al atoms have moved 1.4 to 1.5 Å towards the defect's site.", "The defect's own relaxation in HSE06 gained 0.01 eV at +1, 0.00 eV at 0, 0.02 eV at −1, 0.02 eV at −2 and 0.01 eV at −3. With self-interaction taken out, the study in r²SCAN traps an electron 0.65 eV from the conduction-band bottom, at a charge of 0. Methods can differ by half an eV or more on such a carrier, even on one structure.", "At a charge of 0 the defect can capture a hole from the valence-band top, which frees 1.06 eV. The atoms then move, by 2.5 amu^½ Å in mass-weighted distance, and give 0.09 eV to phonons, so the emission peaks at 0.97 eV. Of that relaxation, 0.03 eV is the correction for the cell's size, mostly for the ions' polarisation beyond it. The motion and its forces are only those within the cell. They relax too little within the cell for the phonons' energy to be told from noise, but by a classical estimate the band is 0.16 eV wide at half its height at 300 K. As it came, that energy is 31 meV, for a Huang–Rhys factor of 3.0, which is only for information. The two states' parabolas cross 2.5 eV up, which is the classical barrier to capture without light. Any error in HSE06's gap passes into these energies. This isn't the light of a transition within Hf's own d or f shells, which wasn't calculated. With so little relaxation the barrier can't be told from noise either. This hybrid's light, as it's calculated here, wasn't checked against measurement. This capture's relaxation rests on one k-point in the first supercell, and has no usable check on more. ", "Where Hf has a partly filled d or f shell, its levels are less sure, since its starting structures and spins come from semilocal functionals, and a hybrid too can misplace such a shell."], "on DD-RSH-CAM": ["Our DFT code then relaxed the perfect cell and eight of the defect's structures in DD-RSH-CAM, on the same lattice but without dispersion forces. The perfect cell's atoms hardly moved. The valence-band top is the perfect cell's highest level, moved by DD-RSH-CAM's step from its k-point to the true top, and the gap of 1.8 eV is DD-RSH-CAM's by our DFT code. DD-RSH-CAM's share of exact exchange falls from 100% at short range to 10% at long range, which is the inverse of the crystal's electronic permittivity, and is half way between at 0.4 Å.", "At each structure's end our DFT code searched for a lower electronic state, with the net spin free. The atoms were held in that search, so it can miss a state that is lower only once they have moved. For the states that count it found none more than 0.03 eV lower.", "With r²SCAN+rVV10, VASP also relaxed the states that are stable or nearly so in a larger supercell, of 128 atoms whose images lie 17.4 Å apart, and corrected them likewise. That changed their energies by +0.01 eV at +1, +0.02 eV at 0, +0.07 eV at −1 and 0.00 eV at −2. In that cell they and the perfect crystal were last relaxed with four k-points in place of one, which by itself changed their energies by up to 0.04 eV, except that a state with a trapped or a widely spread carrier kept one, and takes that change from a state without it. DD-RSH-CAM wasn't run in that cell, and its energies at those charges are given the same changes. Any other charge takes the change of the nearest one that was repeated without a trapped carrier. Where its own electron is spread and not trapped, that state takes the change of the one without it.", "As the Fermi level rises through the gap, the defect's charge goes from +1 to 0, then −1. (+1/0) lies 1.09 eV above the valence-band top and 0.71 eV below the conduction-band bottom. (0/−1) lies 1.48 eV above the valence-band top and 0.31 eV below the conduction-band bottom.", "Counting from the valence-band top, the study from r²SCAN+rVV10's energies, in HSE06's gap of 1.8 eV, has (+1/0) at 1.11 eV; (0/−1) unsettled at 1.57 eV. That puts (+1/0) 0.65 eV below HSE06's conduction-band bottom. That study's energy at a charge of 0 isn't plain r²SCAN's, whose self-interaction tends to spread a carrier. The trapped electron's energy is taken from its orbital, as calculated in the same structure without that carrier.", "At a charge of +1, it has 4 Sb at 2.79 Å, where Al had 4 Sb at 2.67 Å. At a charge of 0, with one unpaired electron and 65% of the atoms' spin on one Hf, it has 4 Sb at 2.80 Å, where Al had 4 Sb at 2.67 Å. At a charge of −1, with two unpaired electrons and 46% of the atoms' spin on one Hf, it has 3 Al at 2.86 to 2.90 Å and 6 Sb at 2.89 to 3.19 Å, where Al had 4 Sb at 2.67 Å (of which 1 Sb is now 4.62 Å away), and lies 2.4 Å off the site.", "At a charge of −3 it can rearrange, but the best such structure that was found misses being stable by 0.53 eV where it comes nearest: it has 2 Al at 2.79 Å and 4 Sb at 2.78 to 2.91 Å, where Al had 4 Sb at 2.67 Å, and lies 0.7 Å off the site, and 2 Al atoms have moved 1.4 to 1.5 Å towards the defect's site.", "The defect's own relaxation in DD-RSH-CAM gained 0.01 eV at +1, 0.00 eV at 0, 0.02 eV at −1, 0.02 eV at −2 and 0.01 eV at −3. With self-interaction taken out, the study in r²SCAN traps an electron 0.65 eV from the conduction-band bottom, at a charge of 0. Methods can differ by half an eV or more on such a carrier, even on one structure.", "At a charge of 0 the defect can capture a hole from the valence-band top, which frees 1.09 eV. The atoms then move, by 2.3 amu^½ Å in mass-weighted distance, and give 0.09 eV to phonons, so the emission peaks at 1.00 eV. Of that relaxation, 0.02 eV is the correction for the cell's size, mostly for the ions' polarisation beyond it. The motion and its forces are only those within the cell. They relax too little within the cell for the phonons' energy to be told from noise, but by a classical estimate the band is 0.16 eV wide at half its height at 300 K. As it came, that energy is 32 meV, for a Huang–Rhys factor of 2.8, which is only for information. The two states' parabolas cross 2.7 eV up, which is the classical barrier to capture without light. Any error in DD-RSH-CAM's gap passes into these energies. This isn't the light of a transition within Hf's own d or f shells, which wasn't calculated. With so little relaxation the barrier can't be told from noise either. This hybrid's light, as it's calculated here, wasn't checked against measurement. This capture's relaxation rests on one k-point in the first supercell, and has no usable check on more. ", "Where Hf has a partly filled d or f shell, its levels are less sure, since its starting structures and spins come from semilocal functionals, and a hybrid too can misplace such a shell."]}, "run_times": ["HSE06 single point, with a search for lower states, in our DFT code, 2 runs (54 atoms): 75 to 125 s each on 8 vCPUs (AMD EPYC).", "HSE06 relaxation, with a search for lower states, in our DFT code, 10 runs (54 atoms): 87 to 764 s each on 8 vCPUs (AMD EPYC, Intel Xeon).", "HSE06 band edges of the host in our DFT code (2 atoms): 5 s on 16 vCPUs (AMD EPYC).", "DD-RSH-CAM single point, with a search for lower states, in our DFT code, 2 runs (54 atoms): 94 to 146 s each on 8 vCPUs (AMD EPYC).", "DD-RSH-CAM relaxation, with a search for lower states, in our DFT code, 9 runs (54 atoms): 109 to 1,310 s each on 8 vCPUs (AMD EPYC, Intel Xeon).", "DD-RSH-CAM band edges of the host in our DFT code (2 atoms): 6 s on 16 vCPUs (AMD EPYC).", "HSE06 single point of a reference in our DFT code, 2 runs (1 to 2 atoms): 11 to 21 s each on 8 vCPUs (AMD EPYC).", "r²SCAN+rVV10 single point, with a search for lower states, in our DFT code, 4 runs (54 atoms): 39 to 105 s each on 8 vCPUs (AMD EPYC, Intel Xeon).", "r²SCAN+rVV10 single point of a reference in our DFT code, 2 runs (1 to 2 atoms): 3 to 22 s each on 8 vCPUs (AMD EPYC, Intel Xeon)."]}